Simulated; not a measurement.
{"formula": "SmAsO4", "space_group": "I4_1/amd", "property": "band gap", "method": {"name": "HSE06, without phonons or spin–orbit coupling", "program": "our DFT code"}, "notes": ["Real 4f levels can lie within the gap, and absorb light below it.", "The remaining notes are on the crystal's structure and ground state.", "Sm is calculated as trivalent, with its 4f electrons held in the core, so their moment and levels are left out. Its PAW file is pslibrary's, regenerated with an added f projector that was set by agreement with VASP."], "structure": {"origin_choice": 2, "cell": {"a": 7.204, "c": 6.389}, "sites": [["Sm", "4a", 0, 0.75, 0.125], ["As", "4b", 0, 0.25, 0.375], ["O", "16h", 0, 0.0706, 0.2048]], "relaxed_in": "r²SCAN", "starting_structure": "a calculated one from the Materials Project"}, "values": {"band_gap_eV": 6.09, "gap_type": "direct", "valence_top_at": "Γ", "conduction_bottom_at": "Γ", "least_direct_gap_eV": 6.09}, "ground_state": {"method": "r²SCAN", "program": "our DFT code", "energy_above_hull_meV_per_atom": 0, "band_gap_eV": 4.85, "magnetic_order_without_4f_moments": "none"}, "notes_on_the_results": {"on_the_method": {"known_error": "In our tests on 19 crystals other than halides to which it gave over 6 eV, HSE06 missed the measured gap, mostly an edge of absorption, by 0.65 eV on average, and was usually too narrow."}}, "run_times": {"this_property": ["Our DFT code, HSE06 single point with band energies (12 atoms, 3×3×3 k-mesh, bands at 7 k-points): 45 s on 16 vCPUs (AMD EPYC)."]}}